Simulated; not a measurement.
{"series": "Reduction of M(VI) with 5 × fluoride, at a net charge of −2, to M(V), with no proton", "what_changes": "the element M", "about": "These values are gathered from the members' own records, and the series may have further members that aren't given here. A pair of members is compared in the methods that have both. The methods disagree on it if two put it in opposite orders, each by more than any stated margin, and it's otherwise too close to tell if one is within that margin. Signs are counted likewise. A percentage is null where the mean size is within the margin. Agreement between methods doesn't show that they're right.", "quantities": [{"quantity": "standard potential against the hydrogen electrode, in V, with 12 outer waters", "methods_and_checks": ["Single points in def2-TZVPD and SMD water, with any CCSD(T) in a local approximation (DLPNO) and near its basis limit, on B3LYP-D4's structures and vibrations of the lowest forms that a learned potential proposed, at 25 °C. Any CCSD(T) has ωB97M-V's outer waters. All methods share their arrangements, which scatter by about 6 kJ/mol a solute, so small differences between members may be chance. Against 76 potentials that were measured, or follow from measured constants, ωB97M-V's values with 12 outer waters were 0.20 V off on average (34% of their mean size), with a mean error of +0.12. The other methods' average misses were: PBE0-D3(BJ) 0.19, r²SCAN-D4 0.31, CCSD(T) 0.08 (on 12). Between like-charged cases that differ only in the ion or the ligand, the 104 changes were off by 35% of their measured mean size, and 96% of the 83 of 0.2 V or more had the right sign. Within one oxidation state, the 46 changes were off by 14% of their measured mean size, and 100% of the 35 of 0.2 V or more had the right sign. The check of ωB97M-V, whose marks were 0.3 V, 50% and 85%, was passed."], "members": [{"member": "Mo", "note": "[MoOF₅(OH)]²⁻ + e⁻ ⇌ [MoOF₅(OH)]³⁻.", "ωB97M-V": -0.32, "PBE0-D3(BJ)": -0.38, "r²SCAN-D4": -0.71}, {"member": "W", "note": "[WOF₅(OH)]²⁻ + e⁻ ⇌ [WOF₅(OH)]³⁻.", "ωB97M-V": -1.13, "PBE0-D3(BJ)": -1.14, "r²SCAN-D4": -1.42}], "agreement": {"margin": 0.05, "all methods": {"on_each_member's_sign": {"agree": 2, "disagree": 0}, "on_each_pair's_order": {"agree": 1, "disagree": 0}}, "PBE0-D3(BJ) against ωB97M-V": {"on_each_member's_sign": {"agree": 2, "disagree": 0}, "on_each_pair's_order": {"agree": 1, "disagree": 0}, "mean_difference": -0.035, "mean_absolute_difference_as_percent_of_the_mean_size": 4.8, "mean_absolute_difference_in_changes_between_members_as_percent_of_their_mean_size": 6.2}, "r²SCAN-D4 against ωB97M-V": {"on_each_member's_sign": {"agree": 2, "disagree": 0}, "on_each_pair's_order": {"agree": 1, "disagree": 0}, "mean_difference": -0.34, "mean_absolute_difference_as_percent_of_the_mean_size": 46.9, "mean_absolute_difference_in_changes_between_members_as_percent_of_their_mean_size": 12.3}}}, {"quantity": "standard potential against the hydrogen electrode, in V, with no outer waters", "methods_and_checks": ["Single points in def2-TZVPD and SMD water, with any CCSD(T) in a local approximation (DLPNO) and near its basis limit, on B3LYP-D4's structures and vibrations of the lowest forms that a learned potential proposed, at 25 °C. Each species' form was chosen by ωB97M-V, allowing for outer waters, and so needn't be its lowest without them, or in another method. Against 76 potentials that were measured, or follow from measured constants, ωB97M-V's values with no outer waters were 0.47 V off on average (83% of their mean size), with a mean error of +0.43. The other methods' average misses were: PBE0-D3(BJ) 0.36, r²SCAN-D4 0.27, LC-ωPBE-D3(BJ) 0.44, CCSD(T) 0.29 (on 12). Between like-charged cases that differ only in the ion or the ligand, the 104 changes were off by 29% of their measured mean size, and 99% of the 83 of 0.2 V or more had the right sign. Within one oxidation state, the 46 changes were off by 18% of their measured mean size, and 100% of the 35 of 0.2 V or more had the right sign. The check of ωB97M-V, whose marks were 0.3 V, 50% and 85%, was missed."], "members": [{"member": "Mo", "note": "[MoOF₅(OH)]²⁻ + e⁻ ⇌ [MoOF₅(OH)]³⁻.", "ωB97M-V": -0.82, "PBE0-D3(BJ)": -1.15, "r²SCAN-D4": -1.49, "LC-ωPBE-D3(BJ)": -0.93}, {"member": "W", "note": "[WOF₅(OH)]²⁻ + e⁻ ⇌ [WOF₅(OH)]³⁻.", "ωB97M-V": -1.79, "PBE0-D3(BJ)": -2.08, "r²SCAN-D4": -2.32, "LC-ωPBE-D3(BJ)": -1.91}], "agreement": {"margin": 0.05, "all methods": {"on_each_member's_sign": {"agree": 2, "disagree": 0}, "on_each_pair's_order": {"agree": 1, "disagree": 0}}, "PBE0-D3(BJ) against ωB97M-V": {"on_each_member's_sign": {"agree": 2, "disagree": 0}, "on_each_pair's_order": {"agree": 1, "disagree": 0}, "mean_difference": -0.31, "mean_absolute_difference_as_percent_of_the_mean_size": 23.8, "mean_absolute_difference_in_changes_between_members_as_percent_of_their_mean_size": 4.1}, "r²SCAN-D4 against ωB97M-V": {"on_each_member's_sign": {"agree": 2, "disagree": 0}, "on_each_pair's_order": {"agree": 1, "disagree": 0}, "mean_difference": -0.6, "mean_absolute_difference_as_percent_of_the_mean_size": 46.0, "mean_absolute_difference_in_changes_between_members_as_percent_of_their_mean_size": 14.4}, "LC-ωPBE-D3(BJ) against ωB97M-V": {"on_each_member's_sign": {"agree": 2, "disagree": 0}, "on_each_pair's_order": {"agree": 1, "disagree": 0}, "mean_difference": -0.115, "mean_absolute_difference_as_percent_of_the_mean_size": 8.8, "mean_absolute_difference_in_changes_between_members_as_percent_of_their_mean_size": 1.0}}}]}